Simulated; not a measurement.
{"formula": "GeSi15", "space_group": "P-1", "property": "band gap", "method": {"name": "HSE06, without phonons or spin–orbit coupling, but for the values that name the coupling", "program": "dft", "known_error": "In our tests on 150 semiconductors to which it gave 1 to 4 eV, HSE06 missed the measured gap by 0.3 eV on average, and was up to about 1 eV too narrow in ionic ones."}, "notes": ["Whether the gap is direct is left open, since the calculated cell is nearly 16 copies of a smaller one, whose bands it folds together."], "values": {"band_gap_eV": 1.12, "gap_type": null, "least_direct_gap_eV": null, "band_gap_with_spin_orbit_eV": 1.1}, "structure": {"cell": {"a": 8.628, "b": 9.451, "c": 9.451, "alpha": 70.53, "beta": 68.59, "gamma": 68.58}, "sites": [["Ge", "2i", 0.1288, 0.4033, 0.0324], ["Si", "2i", 0.1255, 0.1518, 0.0313], ["Si", "2i", 0.1255, 0.4058, 0.2857], ["Si", "2i", 0.1242, 0.657, 0.2814], ["Si", "2i", 0.1247, 0.9062, 0.5314], ["Si", "2i", 0.1262, 0.1561, 0.7804], ["Si", "2i", 0.1254, 0.6566, 0.5306], ["Si", "2i", 0.1254, 0.9069, 0.7806], ["Si", "2i", 0.3741, 0.7181, 0.094], ["Si", "2i", 0.3739, 0.9688, 0.3436], ["Si", "2i", 0.3753, 0.4688, 0.5934], ["Si", "2i", 0.3755, 0.7197, 0.8431], ["Si", "2i", 0.3754, 0.2176, 0.3454], ["Si", "2i", 0.3764, 0.2183, 0.5944], ["Si", "2i", 0.3756, 0.9673, 0.0938], ["Si", "2i", 0.3791, 0.47, 0.841]], "relaxed_in": "r²SCAN", "starting_structure": "a calculated one from the Open Quantum Materials Database"}, "ground_state": {"method": "r²SCAN", "program": "dft", "energy_above_hull_meV_per_atom": 2, "band_gap_eV": 0.76, "magnetic_order": "none"}, "notes_on_the_results": {"notes": ["The gap with spin–orbit coupling is HSE06's, less the 0.02 eV that the coupling takes from the gap in r²SCAN on this structure."]}, "run_times": {"this_property": ["HSE06 single point with band energies (32 atoms, 18 k-points, bands at 5 k-points): 31 s on 32 vCPUs (AMD EPYC).", "r²SCAN+SOC single point with band energies (32 atoms, 36 k-points, with a search for the band edges over many further k-points): 49 s on 16 vCPUs (AMD EPYC).", "Together these used 30 vCPU-minutes.", "Of these, the runs added for a study of the band edges with spin–orbit coupling (methods run: r²SCAN+SOC) used 13 vCPU-minutes.", "A calculation may also rest on runs that weren't added for it."]}}